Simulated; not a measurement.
{"formula": "Y2CuPdO6", "space_group": "P2_1/c", "property": "Bader charges", "method": {"name": "r²SCAN+U (U = 3 eV on Cu), with Bader's analysis of the density", "program": "our DFT code", "known_error": "In our tests on over 100 crystals, our DFT code's and VASP's mean charges of an element differed by 0.01 e in the median, and by about 0.3 e at most, in perchlorates, where our DFT code's match a calculation with all the electrons."}, "notes": ["A Bader charge is not an oxidation state: in a salt it's usually smaller, and in an alloy it also counts how the atoms share the space.", "Our own script averages the atoms' charges, and gives any maximum of the density on a bond between two like atoms of a non-metal or metalloid to those atoms.", "The remaining notes are on the crystal's structure and ground state.", "In our tests on ten oxides and oxychlorides of divalent Cu, the gap in r²SCAN with a U missed measured ones by 0.4 eV on average, and was from 1.0 too narrow to 0.4 too wide.", "r²SCAN+U can choose the wrong magnetic order, or give one to a crystal that really has none.", "Where Cu is beyond divalent, the gap and the moments can be false: r²SCAN with a U gave both to LaCuO₃, whose films are paramagnetic metals (Wang et al., arXiv:2504.07369, 2025)."], "caution": "The crystal's structure or ground state is in some doubt; see the notes after the results.", "values": {"mean_charges_e": {"Y": 2.26, "Cu": 1.24, "Pd": 1.41, "O": -1.19}, "mean_basin_volumes_Å3": {"Y": 11.9, "Cu": 8.5, "Pd": 10.7, "O": 11.8}}, "structure": {"cell": {"a": 5.323, "b": 5.808, "c": 9.048, "beta": 125.69}, "sites": [["Y", "4e", 0.2719, 0.0826, 0.7504], ["Cu", "2a", 0, 0, 0], ["Pd", "2d", 0.5, 0, 0.5], ["O", "4e", 0.1246, 0.0458, 0.2452], ["O", "4e", 0.2434, 0.681, 0.056], ["O", "4e", 0.3825, 0.1974, 0.056]], "relaxed_in": "r²SCAN+U (U = 3 eV on Cu)", "starting_structure": "a calculated one from the Alexandria database"}, "ground_state": {"method": "r²SCAN+U", "program": "our DFT code", "energy_above_hull_meV_per_atom": 37, "magnetic_order": "ferromagnetic", "kind_of_order_is_decided_in_this_method": false}, "notes_on_the_results": {"notes": ["The remaining notes are on the crystal's structure and ground state.", "The magnetic order is undecided, since the lowest states are too close to rank with confidence."]}, "run_times": {"this_property": ["Our DFT code, r²SCAN+U single point with Bader charges (20 atoms, 192 k-points, spin-polarised): 43 s on 16 vCPUs (AMD EPYC)."]}}